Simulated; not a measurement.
{"formula": "CsSn2Cl5", "space_group": "I4/mcm", "property": "vacancy", "of": {"defect": "Cl vacancy", "site": ["Cl", "16l", 0.1643, 0.6643, 0.3738], "charge": 0}, "method": {"name": "r²SCAN+rVV10 supercell, relaxed in a fixed cell", "program": "dft", "known_error": "In 25 pure metals the vacancy's energy was 0.3 eV from the measured one on average and up to 1.1 eV off, and five vacancies other than O's in compounds with a gap were 0.2 to 1.1 eV too low; no alloy or metallic compound was checked, and of magnetic compounds only two oxides, whose O vacancies were 0.3 and 0.9 eV too high."}, "notes": ["It is in a supercell of 64 atoms that repeats every 11.4 Å.", "In the compound the chemical potential of Cl is at most its element's, and wherever it is lower, the vacancy costs less by as much.", "Only the neutral defect was calculated, though in a crystal with a gap a charged one may cost less.", "An element's sites are numbered in the order in which the structure lists them.", "The values leave out spin–orbit coupling.", "The remaining notes are on the crystal's structure and ground state.", "The gap of a halide in r²SCAN+rVV10 is typically 25 to 35% too narrow, by our tests."], "values": {"formation_energy_with_its_atom_put_in_its_element_eV": 3.33, "the_same_with_no_atom_moved_eV": 3.5, "element_as": "Cl₂ molecules", "change_of_net_moment_muB": 1.0}, "structure": {"cell": {"a": 8.067, "c": 14.77}, "sites": [["Cs", "4a", 0, 0, 0.25], ["Sn", "8h", 0.1788, 0.6788, 0], ["Cl", "4c", 0, 0, 0], ["Cl", "16l", 0.1643, 0.6643, 0.3738]], "relaxed_in": "r²SCAN+rVV10", "starting_structure": "a measured one from the Crystallography Open Database"}, "ground_state": {"method": "r²SCAN+rVV10", "program": "dft", "energy_above_hull_meV_per_atom": 0, "magnetic_order": "none"}, "notes_on_the_results": {"notes": ["Of the sites that DFT relaxed, the cheapest is Cl2.", "Relaxing moves the nearest atom, Sn, by 0.48 Å inwards.", "The crystal's gap in r²SCAN+rVV10 is 3.26 eV, and the vacancy leaves 1.0 electrons in it, about 2.0 eV above the valence band. Its empty levels lie down to about 0.2 eV under the conduction band.", "A learned potential (PET-OMat) gave DFT its first guesses, and found no other low minimum by pushing the atoms around this vacancy. From the undistorted crystal, DFT reached the same energy. Also relaxed: Cl1 from a pushed guess, 0.09 eV higher (its largest move is Sn's 0.90 Å, its shortest new contact is Sn–Sn at 3.25 Å and its highest filled level lies about 1.4 eV above the valence band); Cl1 from its first guess, 0.51 eV higher (its largest move is Sn's 0.10 Å and its highest filled level lies about 2.0 eV above the valence band)."]}, "run_times": {"this_property": ["The learned potential PET-OMat, relaxations of a supercell with a vacancy (63 atoms, 2 defect positions): 61 s on 16 vCPUs (AMD EPYC).", "r²SCAN+rVV10 relaxation in a fixed cell, 9 runs (4 k-points): from 26 s (63 atoms, 7 steps) to 63 s (63 atoms, spin-polarised, 6 steps) on 16 vCPUs (AMD EPYC), summing to 6.4 min.", "r²SCAN+rVV10 single point, 14 runs: from 20 s to 52 s (both of those: 63 atoms, 4 k-points, spin-polarised) on 16 vCPUs (AMD EPYC), summing to 8.0 min.", "r²SCAN+rVV10 single point (16 atoms, 32 k-points): 13 s on 4 vCPUs (AMD EPYC).", "Together these used 4.1 vCPU-hours.", "Its runs, timed or not, include those on the perfect crystal, but not any shared ones behind its element's energy."]}}